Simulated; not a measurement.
{"formula": "InI3", "space_group": "C2/c", "property": "electric field gradients and quadrupole couplings", "method": {"name": "r²SCAN+rVV10", "program": "dft", "known_error": "In our tests on 74 crystals, 83 quadrupole couplings of various elements lay typically 10% from the measured ones, and within 25% four times in five, though small ones can be far off."}, "notes": ["The gradients are for atoms at rest. Vzz is the tensor's principal value of largest size. A coupling is the size of eQVzz/h, for the isotope's tabulated quadrupole moment Q (Stone, IAEA, INDC(NDS)-0833, 2021). A site's number counts its element's sites in the structure's order.", "Spin–orbit coupling is left out, which can move the gradients at and beside In and I. In our tests it moved some heavy elements' by next to nothing, and Bi's in Bi₂Se₃ by over half.", "The remaining notes are on the crystal's structure and ground state.", "The gap of a halide in r²SCAN+rVV10 is typically 25 to 35% too narrow, by our tests.", "With spin–orbit coupling a gap in r²SCAN+rVV10 is usually too narrow, so it needn't be nearer the real one than the gap without."], "caution": "Some of these results are doubtful; see the notes after them.", "values": {"sites": {"In": {"Vzz_1e21_V_per_m2": -12.1, "asymmetry": 0.88, "isotope": "115In", "quadrupole_coupling_size_MHz": 225, "highest_NQR_line_MHz": 35.1}, "I1": {"Vzz_1e21_V_per_m2": 72.8, "asymmetry": 0.14, "Vzz_axis": "along b (towards a neighbouring In)", "isotope": "127I", "quadrupole_coupling_size_MHz": 1211, "highest_NQR_line_MHz": 362}, "I2": {"Vzz_1e21_V_per_m2": 45.0, "asymmetry": 0.91, "Vzz_axis": "towards a neighbouring In", "isotope": "127I", "quadrupole_coupling_size_MHz": 749, "highest_NQR_line_MHz": 201}}}, "structure": {"cell": {"a": 12.031, "b": 12.09, "c": 7.568, "beta": 138.68}, "sites": [["In", "4e", 0, 0.0715, 0.25], ["I", "4e", 0, 0.2939, 0.25], ["I", "8f", 0.2262, 0.0681, 0.8504]], "relaxed_in": "r²SCAN+rVV10", "starting_structure": "a calculated one from the Alexandria database"}, "ground_state": {"method": "r²SCAN+rVV10", "program": "dft", "energy_above_hull_meV_per_atom": 54, "magnetic_order": "none"}, "notes_on_the_results": {"notes": ["By Löwdin's projections, I1's p orbital along the axis of Vzz holds 1.42 electrons, and the two across it 1.91 each on average; I2's p orbital along the axis of Vzz holds 1.52 electrons, and the two across it 1.83 each on average. These counts move charge from anions to cations, so they compare only between sites with like neighbours, and to about 0.03 electron. In our tests such counts followed large changes of a gradient, but not always those of about 10%.", "Where the asymmetry is near 1, Vzz's sign and axis say little.", "The remaining notes are on the crystal's structure and ground state.", "The crystal's relaxation moved far from the starting structure.", "The crystal lies 54 meV per atom above another structure of this formula, one built by analogy with a form of InBr₃, in space group C2/m."]}, "run_times": {"this_property": ["r²SCAN+rVV10 single point with electric field gradients (8 atoms, 105 k-points): 46 s on 4 vCPUs (Intel Xeon).", "r²SCAN+rVV10 single point (8 atoms, 105 k-points): 66 s on 4 vCPUs (Intel Xeon).", "Together these used 7.5 vCPU-minutes."]}}